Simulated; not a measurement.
{"material": "amorphous SiO₂/largely crystalline HfO₂ with an oxide layer of 50% Rb and 50% Zr", "family": "dipole layers between amorphous silica and largely crystalline hafnia", "design": {"dopant": "Rb", "codopant": "Zr", "share": 50}, "added_cations_1e14_per_cm2": {"Rb": 3.63, "Zr": 3.63}, "method": "Learned potentials made this structure. NEP89 quenched the two films, and PET-MAD relaxed them, and then, with every mass set to 25 u, melted the middle of the stack at 5000 K, held it at 3200 K for 4.5 ps, cooled it to 1400 K in 9 ps and then to 100 K, and relaxed it. r²SCAN at 500 eV (PAW, Γ point, dipole correction) then relaxed it for up to 12 steps, towards 0.12 eV/Å. Atoms tagged 0 stayed where the potentials put them, and those tagged 2 moved as one body. The undoped stacks' and crystalline oxides' values were calculated beforehand in the DFT code, with the same PAW files. A threshold shift is the vacuum step of a blank, which is the same stack with a layer of HfO₂, less this stack's.", "check_against_measurements": "This method missed its check: for six elements, differences between mean shifts were 0.32 V off, where 0.25 was allowed and predicting no change gives 0.44. That supports a large change's direction, and not its size. The other quantities are unchecked. No measured shift was compared for Rb. No measured shift was compared for Zr.", "limits": "There is no silicon channel, gate metal or fixed charge, and the layer was put at the interface by hand. The potentials have no explicit long-range electrostatics. PET-MAD's energies favour large dipoles more than r²SCAN's do, so it probably exaggerates differences between layers. The slab's free faces can set its gap. The melt's height is fixed by an assumed volume for each oxide, which the added thickness mostly repeats.", "note": "This is one small glass. Its step scatters from glass to glass by 0.6 to 1.2 V, depending on the layer, so only the mean of many is a prediction. A state's shares are as the DFT code divides it among the atoms, and another division would give other shares.", "zero_of_the_shifts": "The blank only adds HfO₂ to HfO₂, which should shift nothing, yet its vacuum step lies 0.26 ± 0.05 V from that of the stack with no layer, for an unknown cause. So the zero of these shifts is unsure by about that much, and those from the blank were mostly more negative than the measured ones.", "threshold_shift_of_all_cells_V": {"mean": -1.13, "standard_error": 0.084, "cells": 127, "mean_from_the_stack_with_no_layer": -0.869}, "r2SCAN": {"vacuum_step_hafnia_less_silica_eV": -0.806, "slab_gap_eV": 3.745, "highest_filled_state_shares": {"O": 0.93, "Si": 0.03, "Hf": 0.0, "Zr": 0.02, "Rb": 0.02}, "lowest_empty_state_shares": {"O": 0.4, "Si": 0.01, "Hf": 0.06, "Zr": 0.52, "Rb": 0.01}, "threshold_shift_V": 0.032, "largest_force_left_eV_per_angstrom": 0.071, "dopants": {"Rb": {"effective_coordination_number": 5.01, "oxygen_bond_angstrom": 2.91, "share_of_its_oxygens_on_Si": 0.41, "share_of_its_oxygens_on_Hf": 0.41}, "Zr": {"effective_coordination_number": 4.14, "oxygen_bond_angstrom": 2.012, "share_of_its_oxygens_on_Si": 0.21, "share_of_its_oxygens_on_Hf": 0.5}}, "Si_O_Si_bridges": 46, "oxygens_on_one_Si": 4, "O_O_bonds": 0}, "structure_from_the_learned_potentials": {"cell_angstrom": [10.5, 10.5, 30.0], "elements": "O O O O O O Si O O O O Si O Si O O O O O O Si Si O O O Si O O Si Si O O Si O O O Si Si O O O Si O Si O Si O O O O O Si Si Si O O Si Si O Si O Si O Si O O O Si O O O Si O O O Hf O O O Hf Hf Hf O O O Hf Hf O O O O O O O O O O O Hf O O Hf O Hf O Hf O O Hf Hf O O Hf O O Hf Hf Hf O O O O O Hf Hf Hf O O O O O O Hf O O O Hf Hf O O Hf Hf O O O O O Zr Zr Rb O O O Zr Rb O Zr O O O Rb Rb", "tags": "100011010110110101000100011010111101001101001011100110001101101100100010121122221211212212122221111112212112212121122112222121111212211211122212111111111111111111", "positions_angstrom": [[0.23, 5.772, 12.825], [0.661, 9.747, 8.469], [6.392, 0.08, 6.204], [7.056, 6.276, 8.094], [9.249, 1.457, 12.114], [6.596, 4.296, 9.88], [3.548, 4.322, 8.716], [1.086, 0.572, 12.899], [1.014, 5.761, 5.846], [1.755, 9.354, 11.005], [6.242, 8.095, 13.332], [2.032, 4.522, 6.145], [4.595, 6.66, 11.917], [6.68, 9.179, 10.199], [0.21, 8.219, 6.351], [8.648, 2.013, 9.71], [8.786, 9.761, 7.194], [3.65, 5.36, 9.928], [6.623, 9.384, 8.618], [3.448, 2.837, 9.363], [7.683, 5.137, 9.025], [5.668, 7.836, 11.855], [4.848, 4.446, 7.747], [6.923, 8.059, 6.269], [3.56, 4.6, 5.493], [10.276, 6.176, 9.822], [4.938, 3.976, 11.84], [0.083, 6.417, 8.258], [1.534, 10.324, 9.748], [8.781, 2.547, 8.218], [6.898, 7.637, 10.744], [2.616, 4.945, 12.342], [1.763, 9.553, 12.652], [3.086, 9.409, 13.448], [0.452, 0.403, 6.091], [0.75, 3.136, 12.251], [10.4, 6.648, 6.647], [6.131, 1.59, 6.772], [0.787, 5.015, 10.373], [8.758, 7.494, 13.076], [1.228, 3.154, 5.696], [1.056, 4.694, 11.94], [7.602, 1.926, 7.331], [0.953, 1.858, 6.657], [10.363, 7.435, 10.844], [5.069, 4.354, 6.14], [8.762, 5.698, 10.056], [5.285, 9.29, 11.108], [6.667, 2.023, 11.373], [2.431, 1.623, 7.267], [10.278, 2.245, 7.711], [0.367, 1.593, 11.882], [8.076, 1.28, 11.015], [3.51, 1.493, 8.459], [5.62, 2.829, 5.82], [5.017, 1.381, 7.925], [7.716, 8.324, 13.995], [6.46, 3.658, 11.361], [8.871, 6.285, 6.161], [3.97, 5.237, 11.509], [0.794, 1.17, 10.358], [7.275, 6.494, 6.502], [4.861, 8.206, 16.069], [10.236, 7.302, 12.472], [2.263, 4.556, 7.757], [8.531, 4.134, 8.086], [7.779, 10.217, 10.78], [10.399, 9.663, 7.024], [6.222, 5.468, 5.748], [3.064, 0.186, 9.268], [0.674, 8.411, 13.157], [7.186, 9.444, 7.083], [9.364, 4.373, 18.917], [4.053, 10.224, 24.494], [0.519, 9.211, 20.706], [0.56, 0.156, 19.185], [9.289, 2.578, 22.493], [7.549, 7.784, 24.449], [7.555, 10.227, 24.497], [5.8, 3.825, 24.077], [5.906, 2.632, 20.351], [7.552, 1.167, 22.972], [8.979, 6.979, 18.562], [7.614, 1.395, 20.877], [4.051, 2.531, 24.444], [0.813, 5.302, 19.148], [4.055, 6.411, 22.971], [9.302, 0.047, 22.683], [4.128, 6.59, 20.8], [4.05, 4.974, 24.502], [4.142, 9.136, 20.175], [2.295, 2.571, 22.492], [0.556, 4.971, 24.507], [9.297, 7.825, 22.491], [5.804, 0.048, 22.68], [7.317, 9.198, 20.164], [6.112, 1.48, 18.755], [7.582, 6.678, 20.822], [2.234, 2.57, 20.318], [7.598, 10.253, 17.04], [1.903, 9.344, 18.592], [5.805, 9.076, 24.069], [5.798, 2.575, 22.489], [4.04, 5.616, 18.869], [7.55, 4.976, 24.506], [9.287, 8.02, 20.349], [7.511, 4.24, 12.4], [0.546, 2.529, 24.447], [9.299, 3.826, 24.081], [5.702, 7.988, 20.408], [5.804, 5.296, 22.687], [4.068, 1.825, 20.804], [7.552, 6.414, 22.977], [2.276, 6.751, 18.864], [4.099, 5.563, 16.938], [2.306, 9.073, 24.07], [0.556, 6.408, 22.974], [9.432, 4.077, 16.773], [0.641, 4.997, 17.154], [2.311, 7.82, 22.485], [7.545, 2.533, 24.45], [4.059, 7.782, 24.442], [9.304, 5.299, 22.695], [9.351, 2.878, 20.423], [4.052, 1.162, 22.969], [2.311, 8.237, 20.229], [9.338, 1.545, 18.892], [5.827, 5.315, 14.695], [0.612, 3.881, 20.619], [0.561, 7.779, 24.441], [9.079, 4.771, 14.98], [2.304, 5.293, 22.684], [9.303, 9.078, 24.075], [7.49, 4.855, 17.154], [0.546, 1.364, 20.881], [0.554, 10.22, 24.5], [7.47, 5.358, 19.123], [7.695, 0.36, 19.069], [7.601, 3.896, 20.574], [2.3, 0.045, 22.681], [0.551, 1.161, 22.974], [2.302, 3.825, 24.077], [9.382, 9.48, 18.808], [5.805, 7.824, 22.485], [0.357, 6.648, 20.693], [7.683, 7.649, 15.509], [5.527, 4.328, 19.348], [8.552, 0.779, 15.503], [7.339, 4.152, 14.385], [5.213, 0.426, 13.509], [7.238, 2.184, 14.91], [2.639, 4.222, 19.226], [9.984, 9.555, 16.038], [8.79, 8.52, 17.035], [2.149, 7.925, 15.759], [5.908, 6.864, 18.638], [5.716, 6.602, 16.269], [7.978, 9.907, 14.077], [9.769, 2.213, 16.168], [1.887, 1.578, 18.67], [2.503, 3.871, 15.406], [4.129, 0.009, 17.535]]}, "structure_after_r2SCAN": {"cell_angstrom": [10.5, 10.5, 30.0], "elements": "O O O O O O Si O O O O Si O Si O O O O O O Si Si O O O Si O O Si Si O O Si O O O Si Si O O O Si O Si O Si O O O O O Si Si Si O O Si Si O Si O Si O Si O O O Si O O O Si O O O Hf O O O Hf Hf Hf O O O Hf Hf O O O O O O O O O O O Hf O O Hf O Hf O Hf O O Hf Hf O O Hf O O Hf Hf Hf O O O O O Hf Hf Hf O O O O O O Hf O O O Hf Hf O O Hf Hf O O O O O Zr Zr Rb O O O Zr Rb O Zr O O O Rb Rb", "tags": "100011010110110101000100011010111101001101001011100110001101101100100010121122221211212212122221111112212112212121122112222121111212211211122212111111111111111111", "positions_angstrom": [[0.226, 5.7, 12.809], [0.661, 9.747, 8.469], [6.392, 0.08, 6.204], [7.056, 6.276, 8.094], [9.268, 1.477, 12.115], [6.606, 4.305, 9.898], [3.548, 4.322, 8.716], [1.06, 0.49, 12.893], [1.014, 5.761, 5.846], [1.775, 9.319, 10.989], [6.342, 8.114, 13.347], [2.032, 4.522, 6.145], [4.645, 6.679, 11.935], [6.693, 9.193, 10.205], [0.21, 8.219, 6.351], [8.651, 2.025, 9.711], [8.786, 9.761, 7.194], [3.678, 5.376, 9.917], [6.623, 9.384, 8.618], [3.448, 2.837, 9.363], [7.683, 5.137, 9.025], [5.728, 7.856, 11.883], [4.848, 4.446, 7.747], [6.923, 8.059, 6.269], [3.56, 4.6, 5.493], [10.29, 6.145, 9.823], [4.963, 4.011, 11.858], [0.083, 6.417, 8.258], [1.542, 10.306, 9.749], [8.781, 2.547, 8.218], [6.94, 7.658, 10.751], [2.631, 4.967, 12.306], [1.817, 9.512, 12.637], [3.164, 9.44, 13.405], [0.452, 0.403, 6.091], [0.826, 3.083, 12.256], [10.4, 6.648, 6.647], [6.131, 1.59, 6.772], [0.776, 4.951, 10.352], [8.849, 7.533, 13.104], [1.228, 3.154, 5.696], [1.076, 4.647, 11.92], [7.602, 1.926, 7.331], [0.953, 1.858, 6.657], [10.416, 7.392, 10.854], [5.069, 4.354, 6.14], [8.765, 5.705, 10.051], [5.314, 9.298, 11.133], [6.691, 2.055, 11.405], [2.431, 1.623, 7.267], [10.278, 2.245, 7.711], [0.389, 1.553, 11.891], [8.088, 1.303, 11.025], [3.51, 1.493, 8.459], [5.62, 2.829, 5.82], [5.017, 1.381, 7.925], [7.814, 8.372, 14.028], [6.49, 3.69, 11.394], [8.871, 6.285, 6.161], [4.0, 5.269, 11.501], [0.802, 1.144, 10.363], [7.275, 6.494, 6.502], [5.052, 8.324, 16.116], [10.305, 7.255, 12.486], [2.263, 4.556, 7.757], [8.531, 4.134, 8.086], [7.787, 10.243, 10.775], [10.399, 9.663, 7.024], [6.222, 5.468, 5.748], [3.064, 0.186, 9.268], [0.814, 8.306, 13.164], [7.186, 9.444, 7.083], [9.5, 4.491, 18.976], [4.205, 10.37, 24.562], [0.667, 9.352, 20.782], [0.706, 0.281, 19.258], [9.441, 2.723, 22.56], [7.701, 7.93, 24.516], [7.707, 10.372, 24.564], [5.952, 3.971, 24.144], [6.053, 2.756, 20.415], [7.704, 1.312, 23.039], [9.144, 7.104, 18.625], [7.762, 1.516, 20.936], [4.202, 2.677, 24.511], [0.953, 5.424, 19.201], [4.207, 6.557, 23.038], [9.454, 0.193, 22.75], [4.276, 6.722, 20.864], [4.201, 5.12, 24.57], [4.289, 9.252, 20.224], [2.447, 2.717, 22.559], [0.707, 5.116, 24.574], [9.449, 7.971, 22.558], [5.956, 0.194, 22.747], [7.46, 9.327, 20.207], [6.277, 1.632, 18.802], [7.738, 6.813, 20.885], [2.384, 2.703, 20.384], [7.738, 10.368, 17.086], [2.035, 9.453, 18.656], [5.956, 9.222, 24.136], [5.95, 2.72, 22.556], [4.186, 5.744, 18.953], [7.702, 5.121, 24.574], [9.44, 8.152, 20.409], [7.543, 4.282, 12.426], [0.697, 2.674, 24.514], [9.451, 3.971, 24.148], [5.854, 8.117, 20.473], [5.956, 5.441, 22.754], [4.218, 1.959, 20.87], [7.704, 6.56, 23.044], [2.416, 6.869, 18.923], [4.247, 5.7, 17.018], [2.458, 9.219, 24.137], [0.708, 6.554, 23.041], [9.55, 4.179, 16.831], [0.765, 5.091, 17.193], [2.463, 7.966, 22.552], [7.696, 2.678, 24.517], [4.211, 7.927, 24.51], [9.455, 5.444, 22.762], [9.5, 3.007, 20.492], [4.204, 1.308, 23.036], [2.45, 8.355, 20.289], [9.486, 1.674, 18.958], [5.944, 5.395, 14.773], [0.757, 4.018, 20.674], [0.712, 7.925, 24.508], [9.181, 4.823, 15.023], [2.455, 5.439, 22.751], [9.455, 9.223, 24.142], [7.622, 5.007, 17.223], [0.697, 1.504, 20.948], [0.705, 10.366, 24.567], [7.613, 5.48, 19.203], [7.845, 0.498, 19.122], [7.747, 4.02, 20.648], [2.452, 0.191, 22.748], [0.703, 1.306, 23.041], [2.453, 3.97, 24.144], [9.532, 9.604, 18.859], [5.956, 7.969, 22.552], [0.514, 6.784, 20.75], [7.823, 7.729, 15.553], [5.672, 4.455, 19.422], [8.649, 0.863, 15.524], [7.439, 4.214, 14.422], [5.298, 0.421, 13.582], [7.303, 2.25, 14.94], [2.789, 4.352, 19.292], [10.098, 9.651, 16.065], [8.923, 8.627, 17.09], [2.306, 8.093, 15.859], [6.059, 6.991, 18.702], [5.875, 6.696, 16.352], [8.064, 9.958, 14.104], [9.827, 2.293, 16.239], [2.041, 1.698, 18.749], [2.753, 4.139, 15.39], [4.279, 0.146, 17.625]]}, "run_times": ["melt and quench of 2 cells with the learned potential PET-MAD, 64 runs (162 atoms): 2,123 to 4,220 s each on 4 vCPUs (AMD EPYC, Intel Xeon).", "r²SCAN relaxation, 127 runs (162 atoms): 100 to 1,238 s each on 16 vCPUs (AMD EPYC, Intel Xeon).", "HSE06 single point, 4 runs (162 atoms): 411 to 592 s each on 16 vCPUs (AMD EPYC)."]}